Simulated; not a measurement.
{"formula": "BaIn2P2", "space_group": "P2/m", "property": "spin–orbit splittings at the band edges", "method": {"name": "r²SCAN with spin–orbit coupling", "program": "dft", "known_error": "In our tests on 11 semiconductors with no atom heavier than tellurium, r²SCAN's split-off energies were typically 5% under the measured ones (in Carrier and Wei, arXiv:cond-mat/0403409), while its gaps are usually too narrow, and its spin splittings have had only one test against measurement (Sakano et al., arXiv:1205.3005)."}, "notes": ["The bands, and so the gap, were made self-consistent with spin–orbit coupling, with no atom moved.", "The crystal has an inversion, which with time reversal keeps every level twofold, so no band's spins are split.", "Coordinates of k are in the reciprocal axes of the conventional cell."], "caution": "The crystal's structure or ground state is in some doubt; see the notes after the results.", "structure": {"cell": {"a": 10.124, "b": 4.18, "c": 13.062, "beta": 96.04}, "sites": [["Ba", "1a", 0, 0, 0], ["Ba", "1g", 0.5, 0, 0.5], ["Ba", "2n", 0.182, 0.5, 0.2883], ["In", "2m", 0.119, 0, 0.5715], ["In", "2m", 0.3914, 0, 0.0594], ["In", "2n", 0.2043, 0.5, 0.8351], ["In", "2n", 0.4182, 0.5, 0.7253], ["P", "2m", 0.0608, 0, 0.7647], ["P", "2m", 0.4246, 0, 0.2612], ["P", "2n", 0.2332, 0.5, 0.0349], ["P", "2n", 0.2717, 0.5, 0.5423]], "relaxed_in": "r²SCAN+rVV10", "starting_structure": "a calculated one from the Open Quantum Materials Database"}, "values": {"r²SCAN_gap_without_the_coupling_eV": 0.93, "r²SCAN_gap_with_the_coupling_eV": 0.93, "valence_top_at": "zone-boundary point k = (0.5, 0, −0.5)", "conduction_bottom_at": "zone-boundary point k = (0.5, 0, −0.5)", "valence_spin_splitting_meV": 0, "valence_spin_splitting_coefficient_α_eV_Å": 0, "conduction_spin_splitting_meV": 0, "conduction_spin_splitting_coefficient_α_eV_Å": 0}, "ground_state": {"method": "r²SCAN+rVV10", "program": "dft", "energy_above_hull_meV_per_atom": 0, "magnetic_order": "none"}, "notes_on_the_results": {"notes": ["Without the coupling, neither edge is a threefold level that lies clear of the other bands, so no split-off energy is given.", "The remaining notes are on the crystal's structure and ground state.", "At its size, the gap in r²SCAN+rVV10 is typically 20 to 40% too narrow, by our tests, and can be under half the real one."]}, "run_times": {"this_property": ["r²SCAN single point (20 atoms, 20 k-points): 29 s on 4 vCPUs (Intel Xeon).", "r²SCAN single point (20 atoms, 72 k-points): 12 s on 16 vCPUs (Intel Xeon).", "r²SCAN single point with band energies, 2 runs (20 atoms, 20 k-points): 13 s (bands at 24 k-points) and 21 s (bands at 55 k-points) on 16 vCPUs (Intel Xeon).", "r²SCAN+SOC single point with band energies (20 atoms, 20 k-points, with a search for the band edges over many further k-points): 48 s on 16 vCPUs (Intel Xeon).", "Together these used 27 vCPU-minutes."]}}